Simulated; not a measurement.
{"formula": "Ti2PdAu6", "space_group": "C2/m", "property": "electric field gradients and quadrupole couplings", "method": {"name": "r²SCAN", "program": "our DFT code", "known_error": "These runs use our DFT code's usual PAW data, as the ground state did."}, "notes": ["The gradients are for atoms at rest. Vzz is the tensor's principal value of largest size. A coupling is the size of eQVzz/h, for the isotope's tabulated quadrupole moment Q (Stone, IAEA, INDC(NDS)-0833, 2021). A site's number counts its element's sites in the structure's order.", "Spin–orbit coupling is left out, which can move the gradients at and beside Au. In our tests it moved some heavy elements' by next to nothing, and Bi's in Bi₂Se₃ by over half.", "The gradients are those of the magnetic state, whose order, uneven filling of the orbitals or slight distortion can give a site a gradient or an asymmetry that the structure's symmetry forbids. Where it makes a site's atoms differ, the largest is given. An NQR line leaves out the hyperfine field of that order, which would split it.", "The remaining notes are on the crystal's structure and ground state.", "r²SCAN can give a metal moments that are too large, or that the real one lacks, and can choose the wrong order."], "caution": "Some of these results are doubtful; see the notes after them.", "structure": {"cell": {"a": 12.5, "b": 3.993, "c": 6.423, "beta": 109.75}, "sites": [["Ti", "4i", 0.4432, 0, 0.6679], ["Pd", "2a", 0, 0, 0], ["Au", "4i", 0.1051, 0, 0.6644], ["Au", "4i", 0.2187, 0, 0.3346], ["Au", "4i", 0.3418, 0, 0.0036]], "relaxed_in": "r²SCAN", "starting_structure": "a calculated one from the Alexandria database"}, "values": {"sites": {"Ti": {"Vzz_1e21_V_per_m2": 1.08, "asymmetry": 0.87, "isotope": "49Ti", "quadrupole_coupling_size_MHz": 6.47, "highest_NQR_line_MHz": 1.27}, "Pd": {"Vzz_1e21_V_per_m2": -6.62, "asymmetry": 0.21, "isotope": "105Pd", "quadrupole_coupling_size_MHz": 106, "highest_NQR_line_MHz": 31.4}, "Au1": {"Vzz_1e21_V_per_m2": 5.69, "asymmetry": 0.43, "Vzz_axis": "along b", "isotope": "197Au", "quadrupole_coupling_size_MHz": 75.3, "highest_NQR_line_MHz": 38.8}, "Au2": {"Vzz_1e21_V_per_m2": -4.98, "asymmetry": 0.91, "Vzz_axis": "at 46° to its shortest bond (to Au)", "isotope": "197Au", "quadrupole_coupling_size_MHz": 65.8, "highest_NQR_line_MHz": 37.2}, "Au3": {"Vzz_1e21_V_per_m2": -6.46, "asymmetry": 0.34, "Vzz_axis": "along b", "isotope": "197Au", "quadrupole_coupling_size_MHz": 85.5, "highest_NQR_line_MHz": 43.5}}}, "ground_state": {"method": "r²SCAN", "program": "our DFT code", "energy_above_hull_meV_per_atom": 52, "magnetic_order": "antiferromagnetic"}, "notes_on_the_results": {"notes": ["By Löwdin's projections in our DFT code, Au1's d orbitals hold 9.65 electrons, and dxy + dx²−y² − (dxz + dyz)/2 − dz² is +0.04, with z along the axis of Vzz; Au2's d orbitals hold 9.67 electrons, and dxy + dx²−y² − (dxz + dyz)/2 − dz² is 0.00, with z along the axis of Vzz; Au3's d orbitals hold 9.69 electrons, and dxy + dx²−y² − (dxz + dyz)/2 − dz² is −0.02, with z along the axis of Vzz. These counts move charge from anions to cations, so they compare only between sites with like neighbours, and to about 0.03 electron. A positive imbalance makes Vzz more positive, but uneven p orbitals, which aren't counted, often outweigh it.", "The gradient at Pd is what is left of large parts that cancel. In our repeats of gradients over 0.3 × 10²¹ V/m² that passed our other checks, our DFT code's and VASP's sizes differed by over a quarter at 3 of 36 sites of Pd.", "The gradient at Au1, Au2 and Au3 is less sure than the known error says. Those of linear gold(I) were 11 to 38% too small, and those of square-planar gold(III) up to 1.9 mm/s off, most of all where the measured one is near zero.", "At Ti and Pd, a coarser mesh of k-points may change the gradient by up to a quarter, or by 0.04 × 10²¹ V/m² where it is small.", "Where the asymmetry is near 1, Vzz's sign and axis say little."]}, "run_times": {"this_property": ["Our DFT code, r²SCAN single point with electric field gradients (18 atoms, 640 k-points, spin-polarised): 2.1 min on 16 vCPUs (Intel Xeon).", "Our DFT code, r²SCAN single point with electric field gradients on a coarser k-mesh as a check (18 atoms, 336 k-points, spin-polarised): 65 s on 16 vCPUs (Intel Xeon).", "Our DFT code, r²SCAN single point (18 atoms, 320 k-points, spin-polarised): 72 s on 16 vCPUs (AMD EPYC).", "Together these used 70 vCPU-minutes."]}}